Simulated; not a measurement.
{"formula": "GdY2Pd3In3", "space_group": "Amm2", "property": "electric field gradients and quadrupole couplings", "method": {"name": "r²SCAN", "program": "our DFT code", "known_error": "In our tests on 74 crystals, none a known magnet or with a U, 83 quadrupole couplings lay typically 10% from the measured ones, but small ones can be far off, and in four salts with nearly degenerate d orbitals Fe's Mössbauer splittings were mostly 1.6 to 3 times too large."}, "notes": ["The gradients are for atoms at rest. Vzz is the tensor's principal value of largest size. A coupling is the size of eQVzz/h, for the isotope's tabulated quadrupole moment Q (Stone, IAEA, INDC(NDS)-0833, 2021). A site's number counts its element's sites in the structure's order.", "Spin–orbit coupling is left out, which can move the gradients at and beside Gd and In. In our tests it moved some heavy elements' by next to nothing, and Bi's in Bi₂Se₃ by over half.", "The gradient at Gd is less sure than the known error says: in our tests on three metals, Gd's was 0.4 to 1.6 times the measured one.", "The gradients are those of the magnetic state, whose order, uneven filling of the orbitals or slight distortion can give a site a gradient or an asymmetry that the structure's symmetry forbids. Where it makes a site's atoms differ, the largest is given. An NQR line leaves out the hyperfine field of that order, which would split it.", "The remaining notes are on the crystal's structure and ground state.", "r²SCAN can choose the wrong magnetic order in a metal."], "caution": "Some of these results are doubtful; see the notes after them.", "values": {"sites": {"Gd": {"Vzz_1e21_V_per_m2": 2.96, "asymmetry": 0.52, "isotope": "155Gd", "quadrupole_coupling_size_MHz": 90.9, "highest_NQR_line_MHz": 47.5}, "Y": {"Vzz_1e21_V_per_m2": 2.07, "asymmetry": 0.51}, "Pd1": {"Vzz_1e21_V_per_m2": 4.07, "asymmetry": 0.26, "isotope": "105Pd", "quadrupole_coupling_size_MHz": 65.0, "highest_NQR_line_MHz": 19.2}, "Pd2": {"Vzz_1e21_V_per_m2": 15.3, "asymmetry": 0.13, "isotope": "105Pd", "quadrupole_coupling_size_MHz": 244, "highest_NQR_line_MHz": 72.8}, "In1": {"Vzz_1e21_V_per_m2": -5.64, "asymmetry": 0.24, "Vzz_axis": "along b", "isotope": "115In", "quadrupole_coupling_size_MHz": 105, "highest_NQR_line_MHz": 17.5}, "In2": {"Vzz_1e21_V_per_m2": -4.46, "asymmetry": 0.42, "Vzz_axis": "at 89° to its shortest bond (to Pd)", "isotope": "115In", "quadrupole_coupling_size_MHz": 83.3, "highest_NQR_line_MHz": 13.7}}}, "structure": {"cell": {"a": 3.854, "b": 13.307, "c": 7.688}, "sites": [["Gd", "2a", 0, 0, 0], ["Y", "4d", 0, 0.204, 0.386], ["Pd", "2a", 0, 0, 0.5923], ["Pd", "4e", 0.5, 0.1665, 0.0907], ["In", "2b", 0.5, 0, 0.335], ["In", "4e", 0.5, 0.1298, 0.7186]], "relaxed_in": "r²SCAN", "starting_structure": "a calculated one from the Open Quantum Materials Database"}, "ground_state": {"method": "r²SCAN", "program": "our DFT code", "energy_above_hull_meV_per_atom": 0, "magnetic_order": "ferromagnetic", "kind_of_order_is_decided_in_this_method": false}, "notes_on_the_results": {"notes": ["By Löwdin's projections, In1's p orbital along the axis of Vzz holds 0.89 electrons, and the two across it 0.75 each on average; In2's p orbital along the axis of Vzz holds 0.86 electrons, and the two across it 0.77 each on average. These counts move charge from anions to cations, so they compare only between sites with like neighbours, and to about 0.03 electron. In our tests an imbalance of under 0.2 electron followed the gradient poorly.", "The gradient at Pd1 and Pd2 is what is left of large parts that cancel. In our repeats of gradients over 0.3 × 10²¹ V/m² that passed our other checks, our DFT code's and VASP's sizes differed by over a quarter at 3 of 36 sites of Pd and 12 of 55 of Pt.", "At Gd, Y, Pd1 and Pd2, a coarser mesh of k-points may change the gradient by up to a quarter, or by 0.04 × 10²¹ V/m² where it is small.", "The remaining notes are on the crystal's structure and ground state.", "The magnetic order is undecided, since the lowest states are too close to rank with confidence."]}, "run_times": {"this_property": ["Our DFT code, r²SCAN single point with electric field gradients, 2 runs (9 atoms, spin-polarised): 3.7 min (1,056 k-points) and 5.3 min (2,048 k-points) on 16 vCPUs (Intel Xeon).", "Our DFT code, r²SCAN single point (9 atoms, 588 k-points, spin-polarised): 3.0 min on 16 vCPUs (Intel Xeon).", "Together these used 3.2 vCPU-hours."]}}